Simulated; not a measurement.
{"formula": "La3Pt2Ge3", "space_group": "Cmcm", "property": "optical response and colour of a metal", "method": {"name": "r²SCAN", "program": "dft", "known_error": "In our tests on 21 metals, its reflectance near 633 nm missed the measured one by 4 percentage points in the median, but by 19 to 28 in copper, TiN and AuAl₂, and in an earlier test by 38 in VN."}, "notes": ["The spectrum is that of independent particles, without local fields or spin–orbit coupling. The free electrons' damping isn't calculated, but taken as 0.1 eV. The transitions between bands are smeared by 0.1 eV, and their lifetimes, which would smooth peaks and dips, are left out.", "A reflectance is a flat surface's at normal incidence, and the colour is that of its mirror reflection in daylight. They and ε are means over polarisations. The film is free-standing and has that mean ε, and the sunlight is AM1.5G. The sphere is far smaller than the wavelength, and a value for a range is a mean over photon energy.", "r²SCAN misplaces the f levels of La, so the transitions from or to them are unreliable.", "The lowest plasmon is taken as the first energy at which ε₁ rises through zero with an ε₂ under 2, or under 5 if that zero is sharp. The strongest peak of energy loss can lie far higher. Over 8 eV ε₁ often grazes zero, so the plasmon can be many eV wide, and another zero could have counted. Its energy hasn't been tested against measurement."], "structure": {"cell": {"a": 4.377, "b": 11.171, "c": 15.728}, "sites": [["La", "4c", 0, 0.0848, 0.25], ["La", "8f", 0, 0.3625, 0.0945], ["Pt", "8f", 0, 0.3505, 0.619], ["Ge", "4c", 0, 0.7949, 0.25], ["Ge", "8f", 0, 0.0885, 0.0482]], "relaxed_in": "r²SCAN", "starting_structure": "a calculated one from the Alexandria database"}, "values": {"unscreened_plasma_energy_of_free_electrons_eV": 2.19, "least_unscreened_plasma_energy_over_polarisations_eV": 1.1, "polarisation_of_plasmon_and_onset": "along a", "lowest_plasmon_eV": 13.8, "interband_onset_eV": null, "reflectance_percent": {"450 nm": 40, "550 nm": 43, "633 nm": 46, "650 nm": 46}, "permittivity_at_633_nm": {"ε1": 3.6, "ε2": 15}, "interband_ε2": {"0.5 eV": 31, "0.75 eV": 38, "1 eV": 29, "1.25 eV": 21, "1.5 eV": 18, "2 eV": 14, "3 eV": 12, "5 eV": 9.5}, "colour_CIELAB": {"L*": 72, "a*": 2, "b*": 3, "C*": 4}, "sunlight_absorbed_by_an_opaque_piece_percent": 52, "daylight_through_a_10_nm_film_percent": 33, "width_of_hyperbolic_range_eV": 0.0, "absorption_of_a_small_sphere_in_water_um2_per_um3": {"400 to 700 nm": 15, "700 to 1350 nm": 6.3}, "mean_interband_ε2_from_800_to_2500_nm": 27}, "ground_state": {"method": "r²SCAN", "program": "dft", "energy_above_hull_meV_per_atom": 0, "magnetic_order": "none"}, "notes_on_the_results": {"notes": ["The free electrons' plasma energy is 2.19 eV (2.9 along a, 2.2 along b and 1.1 along c). The plasmon is given for light polarised along a, where the crystal conducts best. That polarisation's ε₁ first rises through zero at 0.64 eV, but with an ε₂ of 27 that is too damped to count as a plasmon. The lowest zero that is sharp, or has little loss, is the plasmon at 13.80 eV.", "Up to 8 eV, the mean ε₂ of the transitions between bands has a local peak of 38 at 0.8 eV. For light polarised along a, the ε₂ of the transitions between bands is already over 1 at 0.3 eV, the lowest energy that is looked at, so no onset is given. A clear window, in which it stays under 1 just above the plasmon, is looked for only where the plasmon lies under 5 eV.", "At 633 nm, depending on the polarisation, it reflects 41% along a, 46% along b and 50% along c, a contrast of 9 points.", "The absorption of a small sphere of it in water has no strong, clear peak between 0.5 and 5 eV, but rises to 50 μm² per μm³ by 5 eV. The sphere's plasmon needs ε₁ near −3.5 and a small ε₂.", "From 4.26 eV to 5.09 eV, ε₁ is negative for one polarisation and positive for another, and that is the widest of several such stretches. But to count as hyperbolic it has to be larger in size than ε₂ in both, and no such range is 0.05 eV wide. Within that stretch it comes nearest at 4.56 eV, where ε is 0.49 + 9.5i along a, 0.94 + 9.8i along b and −1.4 + 10i along c."]}, "run_times": {"this_property": ["r²SCAN single point with independent-particle optics (16 atoms, 160 k-points, 40-point k-mesh for the optics, 311 bands, k·p interpolation between the k-points): 93 s on 16 vCPUs (AMD EPYC)."]}}